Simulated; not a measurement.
{"formula": "NaNp2F8", "space_group": "C2/m", "property": "orbital make-up of the electronic states", "method": {"name": "r²SCAN+U (U = 1 eV on Np), with Löwdin's projections of the states", "program": "dft", "known_error": "We haven't tested it with a U on an f shell, and without a U another choice of orbitals often changes a share by 10 to 60% of itself, and typically moves a centre by 0.1 eV, or by 0.3 for an early metal's d and 0.7 for a metal's p."}, "notes": ["The DFT code projects the states on free atoms' orbitals, made orthogonal by Löwdin's method, and our own script averages over energy, so counts and shares are approximate.", "A shell's centre is the mean energy of the middle 80% of its filled states, over all its element's atoms, and its marks are the means around their 10% and 90% points. Its count includes its share of the bonds, so a formally empty shell has one too.", "What a shell has below the lowest energy that is counted, as in the 2s bands of N, O and F, is left out, so its count can be short.", "Energies are from the Fermi level, and states are counted down to −12 eV. A shell may have gaps between its marks, so its centre is a mean and needn't be a level. Weight in a distant band can pull a mark far out, and the centre too.", "The U lowers the filled states of the shell that it acts on and raises the empty ones, so these figures depend on its size.", "In reality the 5f states of Np are much changed by spin–orbit coupling and by correlation, which are left out, so their figures are only a rough guide.", "Densities of states are of both spins, and are converged to about 5%, except beside narrow peaks and in dips. Those at the Fermi level are averaged over about 0.1 eV, so beside a steep edge they take in its tail.", "The rest of the states lies in shells that aren't named, such as most elements' outer s, or in no orbital, as between the atoms. Most metals' empty p shells aren't projected on, so their neighbours' counts and shares take in part of that weight.", "The d shell of Np is wide enough to take in part of the neighbours' states, so its weight in the filled states and at the Fermi level can be too high.", "The remaining notes are on the crystal's structure and ground state.", "The ground state's moments on neptunium are the spins alone, without the orbital moments that spin–orbit coupling brings. The real moments on neptunium, and their order, may be quite different, or they may vanish.", "r²SCAN+U can choose the wrong magnetic order, or give one to a crystal that really has none."], "caution": "The crystal's structure or ground state is in some doubt; see the notes after the results.", "values": {"filled_shells": {"Np 6d": {"electrons_per_atom": 1.0, "centre_eV": -6.32, "lower_mark_eV": -7.1, "upper_mark_eV": -4.8}, "Np 5f": {"electrons_per_atom": 3.8, "centre_eV": -1.34, "lower_mark_eV": -4.2, "upper_mark_eV": -0.5}, "F 2p": {"electrons_per_atom": 5.5, "centre_eV": -5.33, "lower_mark_eV": -6.8, "upper_mark_eV": -4.2}}, "states_at_the_fermi_level_per_eV_per_atom": 0.79, "mean_states_per_eV_per_atom_in_ranges_from_the_fermi_level": {"−1.5 to 0 eV": 0.42, "−0.3 to 0 eV": 0.29, "0 to 0.3 eV": 0.32, "0 to 1.5 eV": 0.063}, "shares_at_the_fermi_level_percent": {"Np 5f": 92, "F 2p": 5, "Np 6d": 2, "the rest": 1}, "states_at_the_fermi_level_per_eV_per_atom_of_its_element": {"Np 6d": 0.07, "Np 5f": 4.01, "F 2p": 0.059}}, "structure": {"cell": {"a": 13.903, "b": 3.93, "c": 5.59, "beta": 113.9}, "sites": [["Na", "2a", 0, 0, 0], ["Np", "4i", 0.3382, 0, 0.3369], ["F", "4i", 0.0986, 0, 0.4392], ["F", "4i", 0.1767, 0, 0.9491], ["F", "4i", 0.2929, 0, 0.6913], ["F", "4i", 0.4801, 0, 0.2449]], "relaxed_in": "r²SCAN+U (U = 1 eV on Np)", "starting_structure": "a calculated one from the Alexandria database"}, "ground_state": {"method": "r²SCAN+U", "program": "dft", "energy_above_hull_meV_per_atom": 18, "magnetic_order": "ferromagnetic", "kind_of_order_is_decided_in_this_method": false}, "notes_on_the_results": {"notes": ["Within 1.5 eV of the Fermi level the density of states, per eV and atom and averaged over about 0.1 eV, is highest (2.02) at −1.20 eV. It stays above half of that from −1.33 to −1.07 eV. Within 1.5 eV of the Fermi level it is lowest (0.000) at +0.90 eV.", "The remaining notes are on the crystal's structure and ground state.", "The magnetic order is undecided, since the lowest states are too close to rank with confidence.", "The electrons with a U may settle in several states, and this is the lowest that a search found in this cell.", "The ground state's Fermi level lies about 0.1 eV above a gap of about 1.0 eV, with 1 electron between them for every 11 atoms, and about 0.1 eV below a gap of about 1.6 eV, with 1 hole between them for every 11 atoms.", "The crystal comes out as a metal with its U, which suits insulators: a U favours moments, and an order of charges or orbitals that would open a gap can be missed."]}, "run_times": {"this_property": ["r²SCAN+U single point with density of states (11 atoms, 700 k-points, 4,212-point k-mesh for the density of states, spin-polarised): 4.0 min on 16 vCPUs (Intel Xeon)."]}}